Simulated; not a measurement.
{"formula": "La2PdGa3Ge4", "space_group": "P-4m2", "property": "orbital make-up of the electronic states", "method": {"name": "r²SCAN, with Löwdin's projections of the states", "program": "our DFT code", "known_error": "In our tests on 61 crystals, our DFT code and VASP agreed within 0.05 eV on a centre and 1 point on a share nine times in ten, but another choice of orbitals often changes a share by 10 to 60% of itself, and typically moves a centre by 0.1 eV, or by 0.3 for an early metal's d and 0.7 for a metal's p."}, "notes": ["Our DFT code projects the states on free atoms' orbitals, made orthogonal by Löwdin's method, and our own script averages over energy, so counts and shares are approximate.", "A shell's centre is the mean energy of the middle 80% of its filled states, over all its element's atoms, and its marks are the means around their 10% and 90% points. Its count includes its share of the bonds, so a formally empty shell has one too.", "Energies are from the Fermi level, and states are counted down to −12 eV, or −17 for La 5d, Ga 4s, Ga 4p, Ge 4s and Ge 4p. A shell may have gaps between its marks, so its centre is a mean and needn't be a level. Weight in a distant band can pull a mark far out, and the centre too.", "Densities of states are of both spins, and are converged to about 5%, except beside narrow peaks and in dips. Those at the Fermi level are averaged over about 0.1 eV, so beside a steep edge they take in its tail.", "The rest of the states lies in shells that aren't named, such as most elements' outer s, or in no orbital, as between the atoms. Most metals' empty p shells aren't projected on, so their neighbours' counts and shares take in part of that weight.", "The d shell of La is wide enough to take in part of the neighbours' states, so its weight in the filled states and at the Fermi level can be too high.", "The f shell of La is empty in the free atom, so its count is mixed in from other states, and its weight in the filled states and at the Fermi level depends much on the projection."], "structure": {"cell": {"a": 4.62, "c": 9.65}, "sites": [["La", "2g", 0, 0.5, 0.2426], ["Pd", "1a", 0, 0, 0], ["Ga", "1b", 0.5, 0.5, 0], ["Ga", "2g", 0, 0.5, 0.6193], ["Ge", "1c", 0.5, 0.5, 0.5], ["Ge", "1d", 0, 0, 0.5], ["Ge", "2g", 0, 0.5, 0.8757]], "relaxed_in": "r²SCAN", "starting_structure": "a calculated one from the Alexandria database"}, "values": {"filled_shells": {"La 5d": {"electrons_per_atom": 2.0, "centre_eV": -2.96, "lower_mark_eV": -8.7, "upper_mark_eV": -0.6}, "La 4f": {"electrons_per_atom": 0.2, "centre_eV": -1.62, "lower_mark_eV": -5.1, "upper_mark_eV": -0.2}, "Pd 4d": {"electrons_per_atom": 9.3, "centre_eV": -3.47, "lower_mark_eV": -4.7, "upper_mark_eV": -2.0}, "Ga 4s": {"electrons_per_atom": 1.1, "centre_eV": -7.12, "lower_mark_eV": -11.1, "upper_mark_eV": -1.9}, "Ga 4p": {"electrons_per_atom": 2.0, "centre_eV": -4.54, "lower_mark_eV": -10.0, "upper_mark_eV": -1.1}, "Ge 4s": {"electrons_per_atom": 1.3, "centre_eV": -8.75, "lower_mark_eV": -11.3, "upper_mark_eV": -2.7}, "Ge 4p": {"electrons_per_atom": 2.7, "centre_eV": -3.56, "lower_mark_eV": -7.6, "upper_mark_eV": -0.9}}, "states_at_the_fermi_level_per_eV_per_atom": 0.29, "mean_states_per_eV_per_atom_in_ranges_from_the_fermi_level": {"−1.5 to 0 eV": 0.38, "−0.3 to 0 eV": 0.28, "0 to 0.3 eV": 0.31, "0 to 1.5 eV": 0.65}, "shares_at_the_fermi_level_percent": {"Ge 4p": 34, "La 5d": 20, "Ga 4p": 15, "La 4f": 8, "Ga 4s": 7, "Ge 4s": 6, "Pd 4d": 5, "the rest": 5}, "states_at_the_fermi_level_per_eV_per_atom_of_its_element": {"La 5d": 0.29, "La 4f": 0.12, "Pd 4d": 0.15, "Ga 4s": 0.065, "Ga 4p": 0.14, "Ge 4s": 0.045, "Ge 4p": 0.24}}, "ground_state": {"method": "r²SCAN", "program": "our DFT code", "energy_above_hull_meV_per_atom": 108, "magnetic_order": "none"}, "notes_on_the_results": {"notes": ["Within 1.5 eV of the Fermi level the density of states, per eV and atom and averaged over about 0.1 eV, is highest (1.62) at the upper end of that range. Within 1.5 eV of the Fermi level it is lowest (0.27) at −0.10 eV."]}, "run_times": {"this_property": ["Our DFT code, r²SCAN single point with density of states (10 atoms, 256 k-points, 1,372-point k-mesh for the density of states): 25 s on 16 vCPUs (AMD EPYC)."]}}